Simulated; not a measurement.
{"formula": "Cs2V2O6·H2O", "space_group": "Pbcm", "property": "orbital make-up of the electronic states", "method": {"name": "r²SCAN, with Löwdin's projections of the states", "program": "our DFT code", "known_error": "In our tests on 61 crystals, our DFT code and VASP agreed within 0.05 eV on a centre and 1 point on a share nine times in ten, but another choice of orbitals often changes a share by 10 to 60% of itself, and typically moves a centre by 0.1 eV, or by 0.3 for an early metal's d and 0.7 for a metal's p."}, "notes": ["Our DFT code projects the states on free atoms' orbitals, made orthogonal by Löwdin's method, and our own script averages over energy, so counts and shares are approximate.", "A shell's centre is the mean energy of the middle 80% of its filled states, over all its element's atoms, and its marks are the means around their 10% and 90% points. Its count includes its share of the bonds, so a formally empty shell has one too.", "What a shell has below the lowest energy that is counted, as in the 2s bands of N, O and F, is left out, so its count can be short.", "Energies are from the valence-band top, and states are counted down to −12 eV, or −17 for Cs 5p. A shell may have gaps between its marks, so its centre is a mean and needn't be a level. Weight in a distant band can pull a mark far out, and the centre too.", "The shares of the highest filled and the lowest empty state are means over any states that are degenerate with them. Those within 0.3 eV can differ, since a flatter band nearby can outweigh that state.", "The rest of the states lies in shells that aren't named, such as most elements' outer s, or in no orbital, as between the atoms. Most metals' empty p shells aren't projected on, so their neighbours' counts and shares take in part of that weight.", "The empty d shell of Cs isn't projected on, so the other atoms' shares take in part of that weight.", "These states are calculated without spin–orbit coupling, which would split Cs 5p.", "The remaining notes are on the crystal's structure and ground state.", "In a chromate or an alkali metal's vanadate, the gap in r²SCAN can be too wide, as four were by 15 to 23% in our tests."], "structure": {"cell": {"a": 5.704, "b": 18.225, "c": 9.018}, "sites": [["Cs", "4d", 0.0811, 0.2009, 0.25], ["Cs", "4d", 0.0869, 0.4672, 0.25], ["V", "8e", 0.3941, 0.6619, 0.5627], ["O", "4c", 0.7087, 0.25, 0], ["O", "4d", 0.2916, 0.8493, 0.25], ["O", "4d", 0.3806, 0.0518, 0.25], ["O", "8e", 0.2815, 0.5976, 0.0443], ["O", "8e", 0.3202, 0.1589, 0.5562], ["H", "8e", 0.4781, 0.0656, 0.1654]], "relaxed_in": "r²SCAN", "starting_structure": "a measured one from the Crystallography Open Database"}, "values": {"filled_shells": {"Cs 5p": {"electrons_per_atom": 6.0, "centre_eV": -5.64, "lower_mark_eV": -5.8, "upper_mark_eV": -4.8}, "V 3d": {"electrons_per_atom": 3.0, "centre_eV": -2.65, "lower_mark_eV": -3.9, "upper_mark_eV": -1.4}, "O 2p": {"electrons_per_atom": 4.8, "centre_eV": -1.76, "lower_mark_eV": -4.2, "upper_mark_eV": -0.3}, "H 1s": {"electrons_per_atom": 0.3, "centre_eV": -5.88, "lower_mark_eV": -6.3, "upper_mark_eV": -3.2}}, "shares_within_0.3_eV_of_the_valence_band_top_percent": {"O 2p": 98, "the rest": 2}, "shares_within_0.3_eV_of_the_conduction_band_bottom_percent": {"V 3d": 74, "O 2p": 22, "the rest": 3}, "shares_of_the_highest_filled_state_percent": {"O 2p": 98, "the rest": 2}, "shares_of_the_lowest_empty_state_percent": {"V 3d": 75, "O 2p": 21, "the rest": 3}}, "ground_state": {"method": "r²SCAN", "program": "our DFT code", "energy_above_hull_meV_per_atom": 1, "magnetic_order": "none"}, "notes_on_the_results": {"notes": ["The highest energy at which Cs 5p holds most of the states is −5.39 eV, and the next band begins 1.45 eV above that."]}, "run_times": {"this_property": ["Our DFT code, r²SCAN single point with density of states (52 atoms, 45 k-points, 180-point k-mesh for the density of states): 4.6 min on 16 vCPUs (AMD EPYC)."]}}